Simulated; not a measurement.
{"formula": "Sr2NiGa7", "space_group": "P-4m2", "property": "plasma frequency and Fermi velocity", "method": {"name": "r²SCAN", "program": "The DFT code and BoltzTraP2 26.3.1", "known_error": "In our tests on 28 metals, its plasma frequencies missed the measured ones by 13% in the median and were mostly too high, most of all in the magnets Fe and FeSn, at 1.7 and 2.6 times the measured."}, "notes": ["BoltzTraP2 interpolated the bands from 1650 irreducible k-points. The sums over the Fermi surface are at 300 K, without spin–orbit coupling. The plasma frequency is Drude's, unscreened. All electrons are taken to have one mean free path λ, which isn't calculated. Correlations that make electrons heavier are left out."], "structure": {"cell": {"a": 4.299, "c": 10.766}, "sites": [["Sr", "2g", 0, 0.5, 0.2439], ["Ni", "1a", 0, 0, 0], ["Ga", "1b", 0.5, 0.5, 0], ["Ga", "1c", 0.5, 0.5, 0.5], ["Ga", "1d", 0, 0, 0.5], ["Ga", "2g", 0, 0.5, 0.6389], ["Ga", "2g", 0, 0.5, 0.8791]], "relaxed_in": "r²SCAN", "starting_structure": "a calculated one from the Alexandria database"}, "values": {"plasma_frequency_eV": 4.82, "rms_fermi_velocity_1e5_m_per_s": 7.28, "resistivity_times_mean_free_path_1e-16_ohm_m2": 16.3, "lowest_plasma_frequency_eV": 3.29, "highest_plasma_frequency_eV": 5.42, "resistivity_times_mean_free_path_along_best_axis_1e-16_ohm_m2": 13.1, "resistivity_times_mean_free_path_along_worst_axis_1e-16_ohm_m2": 32.7}, "ground_state": {"method": "r²SCAN", "program": "dft", "energy_above_hull_meV_per_atom": 68, "magnetic_order": "none"}, "notes_on_the_results": {"notes": ["The plasma frequency is 5.42 eV in the ab plane and 3.29 along c, with a root mean square of 4.82. On their own k-mesh, these sums have 0.33 states per eV and atom at the Fermi level.", "The resistivity times λ is 13.1 × 10⁻¹⁶ Ω m² in the ab plane and 32.7 along c, with a harmonic mean of 16.3."]}, "run_times": {"this_property": ["r²SCAN single point with band energies (10 atoms, 256 k-points, bands at 50 k-points): 21 s on 4 vCPUs (AMD EPYC).", "r²SCAN single point with band energies, 8 runs (10 atoms, 256 k-points): from 15 s (bands at 112 k-points) to 63 s (bands at 1,650 k-points) on 16 vCPUs (AMD EPYC), summing to 4.4 min.", "BoltzTraP2, band interpolation and Boltzmann transport, 5 runs (10 atoms, 5 bands): from 3 s (50 irreducible k-points) to 18 s (1,650 irreducible k-points) on 4 vCPUs (AMD EPYC), summing to 37 s.", "Together these used 74 vCPU-minutes."]}}